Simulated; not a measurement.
{"formula": "Ta2NbPt", "space_group": "P4_2/mmc", "property": "plasma frequency and Fermi velocity", "method": {"name": "r²SCAN", "program": "The DFT code and BoltzTraP2 26.3.1", "known_error": "In our tests on 28 metals, its plasma frequencies missed the measured ones by 13% in the median and were mostly too high, most of all in the magnets Fe and FeSn, at 1.7 and 2.6 times the measured."}, "notes": ["BoltzTraP2 interpolated the bands from 935 irreducible k-points. The sums over the Fermi surface are at 300 K, without spin–orbit coupling. The plasma frequency is Drude's, unscreened. All electrons are taken to have one mean free path λ, which isn't calculated. Correlations that make electrons heavier are left out."], "values": {"plasma_frequency_eV": 3.08, "rms_fermi_velocity_1e5_m_per_s": 2.33, "resistivity_times_mean_free_path_1e-16_ohm_m2": 13.7, "lowest_plasma_frequency_eV": 2.96, "highest_plasma_frequency_eV": 3.32, "resistivity_times_mean_free_path_along_best_axis_1e-16_ohm_m2": 12.6, "resistivity_times_mean_free_path_along_worst_axis_1e-16_ohm_m2": 14.3}, "structure": {"cell": {"a": 5.19, "c": 5.118}, "sites": [["Ta", "4j", 0.2484, 0, 0], ["Nb", "2f", 0.5, 0.5, 0.25], ["Pt", "2c", 0, 0.5, 0]], "relaxed_in": "r²SCAN", "starting_structure": "a calculated one from the Open Quantum Materials Database"}, "ground_state": {"method": "r²SCAN", "program": "dft", "energy_above_hull_meV_per_atom": 0, "magnetic_order": "none"}, "notes_on_the_results": {"notes": ["The plasma frequency is 2.96 eV in the ab plane and 3.32 along c, with a root mean square of 3.08. On their own k-mesh, these sums have 1.15 states per eV and atom at the Fermi level.", "The resistivity times λ is 14.3 × 10⁻¹⁶ Ω m² in the ab plane and 12.6 along c, with a harmonic mean of 13.7."]}, "run_times": {"this_property": ["r²SCAN single point with band energies, 2 runs (8 atoms, 320 k-points): 13 s (bands at 70 k-points) and 15 s (bands at 150 k-points) on 4 vCPUs (AMD EPYC).", "r²SCAN single point with band energies, 5 runs (8 atoms, 320 k-points): from 10 s (bands at 360 k-points) to 17 s (bands at 935 k-points) on 16 vCPUs (AMD EPYC), summing to 68 s.", "BoltzTraP2, band interpolation and Boltzmann transport, 4 runs (8 atoms): from 4 s (6 bands, 70 irreducible k-points) to 11 s (7 bands, 935 irreducible k-points) on 4 vCPUs (AMD EPYC), summing to 26 s.", "Together these used 22 vCPU-minutes."]}}